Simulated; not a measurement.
{"formula": "CaTaSbO6", "space_group": "P-31c", "property": "infrared spectrum", "method": {"name": "r²SCAN, from the harmonic vibrations at Γ and the Born charges", "program": "dft", "known_error": "In our tests of r²SCAN on 200 measured infrared and Raman lines of 41 crystals, half of the frequencies were within 1.6% and nine in ten within 7%, soft ones worst, but no intensity was compared with a measurement."}, "notes": ["By symmetry, the optical modes are 3A1g + 8Eg, seen in Raman spectra alone; 5A2u + 9Eu, seen in infrared spectra alone; and 4A1u + 5A2g, seen in neither.", "Only a few kinds of bond are examined in naming a mode's motion, so it may also stretch others.", "The lines are at their harmonic, transverse frequencies. Stability away from Γ wasn't calculated. Intensities are areas, averaged over directions and for a mole of the formula as it's written. A relative one has the largest as 100, and is null where symmetry forbids the line. Brackets give the direction of the field that is absorbed. Only the main shares of the kinetic energy are given.", "The values leave out spin–orbit coupling.", "The remaining notes are on the crystal's structure and ground state.", "In a wide-gap oxide of Ti, V, Nb, Ta, Mo or W, the gap in r²SCAN is typically 0 to 15% below the measured edge of absorption, by our tests."], "values": {"infrared_active_lines": 14, "strongest_line_cm-1": 465, "its_intensity_km_per_mol": 3102, "total_intensity_km_per_mol": 7748, "highest_polar_longitudinal_frequency_cm-1": 715, "lines": [{"frequency_cm-1": 64, "symmetry": "Eg", "relative_intensity": null, "raman_active": true, "kinetic_energy": "Ta 48%, Sb 30%, O 22%"}, {"frequency_cm-1": 79, "symmetry": "A2g", "relative_intensity": null, "raman_active": false, "kinetic_energy": "Ta 91%"}, {"frequency_cm-1": 91, "symmetry": "A2u (∥ c)", "relative_intensity": 1, "raman_active": false, "kinetic_energy": "Sb 48%, Ta 46%"}, {"frequency_cm-1": 105, "symmetry": "A2g", "relative_intensity": null, "raman_active": false, "kinetic_energy": "Sb 81%, O 19%"}, {"frequency_cm-1": 166, "symmetry": "Eu (⊥ c)", "relative_intensity": 2, "raman_active": false, "kinetic_energy": "Ca 90%"}, {"frequency_cm-1": 185, "symmetry": "A2u (∥ c)", "relative_intensity": 8, "raman_active": false, "kinetic_energy": "Ca 61%, O 37%"}, {"frequency_cm-1": 186, "symmetry": "Eu (⊥ c)", "relative_intensity": 7, "raman_active": false, "kinetic_energy": "Ca 83%"}, {"frequency_cm-1": 195, "symmetry": "Eu (⊥ c)", "relative_intensity": 2, "raman_active": false, "kinetic_energy": "O 83%"}, {"frequency_cm-1": 222, "symmetry": "Eg", "relative_intensity": null, "raman_active": true, "kinetic_energy": "O 73%"}, {"frequency_cm-1": 256, "symmetry": "Eu (⊥ c)", "relative_intensity": 33, "raman_active": false, "kinetic_energy": "O 40%, Ta 39%"}, {"frequency_cm-1": 259, "symmetry": "A1u", "relative_intensity": null, "raman_active": false, "kinetic_energy": "Ca 96%"}, {"frequency_cm-1": 262, "symmetry": "A2u (∥ c)", "relative_intensity": 2, "raman_active": false, "kinetic_energy": "O 61%, Ca 29%"}, {"frequency_cm-1": 262, "symmetry": "Eg", "relative_intensity": null, "raman_active": true, "kinetic_energy": "O 55%, Ta 33%"}, {"frequency_cm-1": 273, "symmetry": "A2g", "relative_intensity": null, "raman_active": false, "kinetic_energy": "O 95%"}, {"frequency_cm-1": 306, "symmetry": "A1u", "relative_intensity": null, "raman_active": false, "kinetic_energy": "O 98%"}, {"frequency_cm-1": 311, "symmetry": "Eu (⊥ c)", "relative_intensity": 37, "raman_active": false, "kinetic_energy": "O 57%, Sb 39%"}, {"frequency_cm-1": 322, "symmetry": "Eg", "relative_intensity": null, "raman_active": true, "kinetic_energy": "O 64%, Sb 35%"}, {"frequency_cm-1": 330, "symmetry": "A1g", "relative_intensity": null, "raman_active": true, "kinetic_energy": "O 100%"}, {"frequency_cm-1": 465, "symmetry": "Eu (⊥ c)", "relative_intensity": 100, "raman_active": false, "kinetic_energy": "O 94%", "motion": "stretches Ta–O"}, {"frequency_cm-1": 475, "symmetry": "Eg", "relative_intensity": null, "raman_active": true, "kinetic_energy": "O 97%", "motion": "stretches Ta–O"}, {"frequency_cm-1": 509, "symmetry": "Eu (⊥ c)", "relative_intensity": 10, "raman_active": false, "kinetic_energy": "O 97%", "motion": "stretches Sb–O"}, {"frequency_cm-1": 516, "symmetry": "Eg", "relative_intensity": null, "raman_active": true, "kinetic_energy": "O 96%", "motion": "stretches Sb–O"}, {"frequency_cm-1": 535, "symmetry": "A2u (∥ c)", "relative_intensity": 31, "raman_active": false, "kinetic_energy": "O 82%", "motion": "stretches Ta–O"}, {"frequency_cm-1": 545, "symmetry": "Eu (⊥ c)", "relative_intensity": 12, "raman_active": false, "kinetic_energy": "O 99%", "motion": "stretches Ta–O"}, {"frequency_cm-1": 548, "symmetry": "A2g", "relative_intensity": null, "raman_active": false, "kinetic_energy": "O 97%", "motion": "stretches Sb–O and Ta–O"}, {"frequency_cm-1": 548, "symmetry": "Eg", "relative_intensity": null, "raman_active": true, "kinetic_energy": "O 99%", "motion": "stretches Ta–O"}, {"frequency_cm-1": 560, "symmetry": "A2u (∥ c)", "relative_intensity": 4, "raman_active": false, "kinetic_energy": "O 92%", "motion": "stretches Sb–O"}, {"frequency_cm-1": 633, "symmetry": "Eu (⊥ c)", "relative_intensity": 0, "raman_active": false, "kinetic_energy": "O 94%", "motion": "stretches Sb–O"}, {"frequency_cm-1": 637, "symmetry": "Eg", "relative_intensity": null, "raman_active": true, "kinetic_energy": "O 94%", "motion": "stretches Sb–O"}, {"frequency_cm-1": 651, "symmetry": "A1g", "relative_intensity": null, "raman_active": true, "kinetic_energy": "O 100%", "motion": "stretches Sb–O"}, {"frequency_cm-1": 654, "symmetry": "A1u", "relative_intensity": null, "raman_active": false, "kinetic_energy": "O 98%", "motion": "stretches Sb–O"}, {"frequency_cm-1": 674, "symmetry": "A2g", "relative_intensity": null, "raman_active": false, "kinetic_energy": "O 82%", "motion": "stretches Ta–O and Sb–O"}, {"frequency_cm-1": 730, "symmetry": "A1g", "relative_intensity": null, "raman_active": true, "kinetic_energy": "O 100%", "motion": "stretches Ta–O"}, {"frequency_cm-1": 734, "symmetry": "A1u", "relative_intensity": null, "raman_active": false, "kinetic_energy": "O 100%", "motion": "stretches Ta–O"}]}, "structure": {"cell": {"a": 5.287, "c": 9.955}, "sites": [["Ca", "2b", 0, 0, 0], ["Ta", "2c", "1/3", "2/3", 0.25], ["Sb", "2d", "2/3", "1/3", 0.25], ["O", "12i", -0.001, 0.3705, 0.1413]], "relaxed_in": "r²SCAN", "starting_structure": "a calculated one from the Alexandria database"}, "ground_state": {"method": "r²SCAN", "program": "dft", "energy_above_hull_meV_per_atom": 63, "magnetic_order": "none"}, "notes_on_the_results": {"notes": ["The Born charges, as means over directions and each element's atoms, are 2.68 for Ca, 5.85 for Ta, 4.46 for Sb and −2.17 for O. A line's dipole needn't follow from the mean Born charges, since their principal values run from 3.90 to 6.83 for Ta, from 2.68 to 5.36 for Sb and from −3.40 to −1.13 for O."]}, "run_times": {"this_property": ["r²SCAN DFPT Γ-point phonons, permittivity and Born charges with their ground state (18 atoms, 48 k-points, further k-points of its own for the field's response): 55 s on 16 vCPUs (Intel Xeon)."]}}